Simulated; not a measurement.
{"formula": "Cs3CoCl7", "space_group": "P2_1/c", "property": "relaxed structure and formation energy", "method": {"name": "r²SCAN+U+rVV10 (U = 2.3 eV on Co)", "program": "dft", "known_error": "On oxides and halides with a U in our tests, it missed measured formation enthalpies by 0.03 eV per atom and volumes by 2% on average. Its competing phases and elements may have used any of our builds. Put on one zero, their energies agreed within 0.13 meV per atom in nine of ten, but about one magnetic run in fifty ended in another state."}, "notes": ["A learned potential took the relaxation's first steps, and DFT finished it. No distortion of lower symmetry was looked for, except any that an order of spins or orbitals brings, so the crystal may be unstable against one.", "The hull is built from a list of measured and predicted phases of these elements, in the same method. Most of those were relaxed by a learned potential and then loosely by DFT, which in a few left the potential's cell as it was.", "The energies of the metals with a U, and of O₂, F₂ and Cl₂, each have a shift that is fitted to measured formation enthalpies.", "A label such as Cs1 counts that element's sites, in the structure's order.", "The formation energy is relative to bcc Cs, Co's fitted energy and Cl₂'s fitted energy.", "In our tests on five chlorides and bromides, the gap in r²SCAN with a U was up to 1.5 eV too narrow.", "r²SCAN+U+rVV10 can choose the wrong magnetic order, or give one to a crystal that really has none.", "With a U, an order of the d orbitals can distort a crystal far more than it really does."], "caution": "Some of these results are doubtful; see the notes after them.", "structure": {"cell": {"a": 7.095, "b": 10.357, "c": 9.008, "beta": 90.13}, "sites": [["Cs", "2a", 0, 0, 0], ["Cs", "4e", 0.4984, 0.1866, 0.6699], ["Co", "2c", 0, 0, 0.5], ["Cl", "2b", 0.5, 0, 0], ["Cl", "4e", 0.0017, 0.6753, 0.8511], ["Cl", "4e", 0.225, 0.0906, 0.3556], ["Cl", "4e", 0.2247, 0.5921, 0.1436]], "relaxed_in": "r²SCAN+U+rVV10 (U = 2.3 eV on Co)", "before_relaxation": {"source": "a calculated one from the Alexandria database", "space_group": "P4/mbm", "cell": {"a": 9.977, "c": 7.273}, "sites": [["Cs", "2a", 0, 0, 0], ["Cs", "4h", 0.1795, 0.6795, 0.5], ["Co", "2d", 0, 0.5, 0], ["Cl", "2b", 0, 0, 0.5], ["Cl", "4g", 0.1599, 0.6599, 0], ["Cl", "8k", 0.3871, 0.8871, 0.2188]]}}, "values": {"formation_energy_eV_per_atom": -1.527, "energy_above_hull_meV_per_atom": 85, "band_gap_eV": 0.46, "gap_is_direct": false, "least_direct_gap_eV": 0.53, "density_g_per_cm3": 3.54, "volume_Å3_per_atom": 30.09, "magnetic_order": "ferromagnetic", "kind_of_order_is_decided_in_this_method": true, "net_moment_μB_per_formula_unit": 1.0, "dimensions_of_bonding": 3, "is_polar": false, "nearest_neighbours_Å": {"Co–Cl": 2.26, "Cs–Cl": 3.45}, "neighbours": {"Cs1": "10 Cl at 3.55 to 3.71 Å", "Cs2": "10 Cl at 3.45 to 3.59 Å", "Co": "6 Cl (4 at 2.26 and 2 at 2.27 Å) [CoCl₆ octahedron]", "Cl1": "6 Cs (4 at 3.55 and 2 at 3.59 Å)", "Cl2, Cl3 and Cl4": "1 Co at 2.26 to 2.27 Å and 4 Cs at 3.45 to 3.71 Å"}, "lowest_mixture_of_other_formulas": [{"formula": "Cs2CoCl4", "space_group": "Pnma", "share_of_atoms": 0.636, "formation_energy_eV_per_atom": -1.82, "structure_is_from": "the Materials Project"}, {"formula": "CsCl3", "space_group": "Pnma", "share_of_atoms": 0.364, "formation_energy_eV_per_atom": -1.248, "structure_is_by_analogy": true}], "energy_above_that_mixture_meV_per_atom": 85}, "notes_on_the_results": {"notes": ["The crystal's structure is within 0.1 Å of space group Pbam.", "The crystal's relaxation began in space group P4/mbm with 22 atoms in the primitive cell, and didn't keep that symmetry.", "Another structure of this formula, one from Alexandria in space group P4/mbm, lies 3 meV per atom above the crystal, which counts as a tie, and has nearly the same volume.", "Occupations of the d shells' natural orbitals, out of 1 for each spin, with U = 2.3 eV on Co: Co, majority 1.00 × 3, 0.73, 0.72 and minority 1.00 × 2, 0.39, 0.35, 0.11.", "The electrons with a U may settle in several states, and this is the lowest that a search found in this cell. The orbitals with a U have less symmetry than the starting structure, and the atoms were free to follow.", "The band gap is indirect, from Γ to the zone-boundary point k = (0.5, 0.5, −0.5). Both edges of the gap belong to the majority spin. The least direct gap within one spin lies at the zone-boundary point k = (0.5, 0.5, −0.5). Here k is in the reciprocal axes of the conventional cell."]}, "run_times": {"relaxation_and_ground_state": ["The learned potential PET-OMat, first guess at the structure, which DFT may not use (22 atoms): 10 s on 4 vCPUs (AMD EPYC).", "r²SCAN+U+rVV10 single point, 6 runs (22 atoms, 16 k-points, spin-polarised): 34 s to 2.0 min each on 4 vCPUs (Intel Xeon), summing to 6.5 min.", "r²SCAN+U+rVV10 single point, 35 runs: from 8 s (22 atoms, 16 k-points, spin-polarised) to 2.4 min (22 atoms, 40 k-points, spin-polarised, light settings) on 16 vCPUs, summing to 22 min.", "r²SCAN+U+rVV10 search for the lowest filling of the orbitals, 4 runs (22 atoms, 4 k-points, spin-polarised, light settings): 2.2 to 28 min each on 4 vCPUs (Intel Xeon), summing to 50 min.", "r²SCAN+U+rVV10 relaxation, 8 runs (spin-polarised): from 41 s (22 atoms, 36 k-points, 5 steps) to 2.4 min (44 atoms, 32 k-points, 2 steps) on 16 vCPUs, summing to 11 min.", "r²SCAN+U+rVV10 single point (22 atoms, 16 k-points, spin-polarised): 99 s on 16 vCPUs (Intel Xeon).", "r²SCAN+U+rVV10 single point with band energies, 3 runs (22 atoms, 64 k-points, spin-polarised): from 60 s (bands at 21 k-points) to 1.8 min (bands at 98 k-points) on 16 vCPUs (Intel Xeon), summing to 4.2 min.", "Together these used 14 vCPU-hours."]}}